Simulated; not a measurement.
{"formula": "K3Ce3GeS8", "space_group": "R-3m", "property": "magnetic ground state among collinear orders", "method": {"name": "r²SCAN+rVV10", "program": "dft", "known_error": "On compounds of Ce, Yb and the actinides in our tests, it told rightly whether a magnet has a net moment or is an antiferromagnet in 29 of 41, and gave moments to 30 of 43 that have no magnetic order. Its competing phases and elements may have used any of our builds. Put on one zero, their energies agreed within 0.13 meV per atom in nine of ten, but about one magnetic run in fifty ended in another state."}, "notes": ["The moments are spins alone, and a site's is that within a sphere whose radius is about 0.4 of its atom's shortest bond.", "The polarisation is averaged over about 0.1 eV.", "r²SCAN leaves the 4f electron of trivalent Ce at the Fermi level, which can make an insulator a metal. A partly filled 4f shell has several states in r²SCAN, and a calculation can end in one that is up to 0.1 eV per atom above the lowest.", "r²SCAN+rVV10 can give a metal moments that are too large, or that the real one lacks, and can choose the wrong order.", "The moment on Ce is the spin alone, without the orbital moment, which opposes the spin and is usually larger."], "caution": "Some of these results are doubtful; see the notes after them.", "values": {"magnetic_order": "ferromagnetic", "kind_of_order_is_decided_in_this_method": false, "net_moment_μB_per_formula_unit": 1.0, "magnetisation_T": 0.028, "site_moments_μB": {"Ce": 0.4}, "spin_polarisation_at_fermi_level_percent": 100, "whole_band_gap_of_the_insulating_spin_eV": 0.94, "list_of_orders": [{"order": "parallel spins", "energy_meV_per_magnetic_atom": 0}, {"order": "spins opposed in none of the Ce–Ce pairs at 4.08 Å, none at 7.07 Å and all at 7.62 Å", "energy_meV_per_magnetic_atom": 0.0}, {"order": "spins opposed in 2/3 of the Ce–Ce pairs at 4.08 Å, 2/3 at 7.07 Å and 1/3 at 7.62 Å", "energy_meV_per_magnetic_atom": 4.1}, {"order": "spins opposed in 2/3 of the Ce–Ce pairs at 4.08 Å, 2/3 at 7.07 Å and 2/3 at 7.62 Å", "energy_meV_per_magnetic_atom": 4.1}]}, "structure": {"cell": {"a": 8.16, "c": 21.743}, "sites": [["K", "9d", 0.5, 0, 0.5], ["Ce", "9e", 0.5, 0, 0], ["Ge", "3a", 0, 0, 0], ["S", "6c", 0, 0, 0.2634], ["S", "18h", 0.1654, 0.8346, 0.0647]], "relaxed_in": "r²SCAN+rVV10", "starting_structure": "a calculated one from the Alexandria database"}, "ground_state": {"method": "r²SCAN+rVV10", "program": "dft", "energy_above_hull_meV_per_atom": 115}, "notes_on_the_results": {"notes": ["By their coarse meshes of k-points, the list's energies can be several meV off.", "The magnetic order is undecided, since the lowest states are too close to rank with confidence. One of them has opposed spins and no net moment, and the values are for another.", "This is the lowest state found from six collinear starts. The list's distances and energies, per Ce, are from rougher runs with fewer k-points, on the structure relaxed from parallel spins. With the full k-points, and relaxed only where that promised a gain, the best other state lies within 0.1 meV per Ce of it. The list leaves out further states, from +4.1 up.", "The ground state's Fermi level lies less than 0.1 eV below a gap of about 0.4 eV, with 2 holes between them for every 15 atoms. It is a half-metal, with its gap in the minority spin."]}}